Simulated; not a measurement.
{"formula": "C2H12FN6O3P", "space_group": "Cm", "property": "spin–orbit splittings at the band edges", "method": {"name": "r²SCAN with spin–orbit coupling", "program": "dft", "known_error": "In our tests on 11 semiconductors with no atom heavier than tellurium, r²SCAN's split-off energies were typically 5% under the measured ones (in Carrier and Wei, arXiv:cond-mat/0403409), while its gaps are usually too narrow, and its spin splittings have had only one test against measurement (Sakano et al., arXiv:1205.3005)."}, "notes": ["The bands, and so the gap, were made self-consistent with spin–orbit coupling, with no atom moved.", "Coordinates of k are in the reciprocal axes of the conventional cell.", "The remaining notes are on the crystal's structure and ground state.", "In a crystal of molecules, the gap in r²SCAN+rVV10 was typically 35 to 45% narrower than by G₀W₀ in our tests."], "structure": {"cell": {"a": 13.082, "b": 7.289, "c": 11.357, "beta": 119.36}, "sites": [["C", "2a", 0, 0, 0], ["C", "2a", 0.4728, 0, 0.2889], ["C", "4b", 0.4756, 0.2504, 0.64], ["H", "4b", 0.0089, 0.3422, 0.8257], ["H", "4b", 0.0131, 0.2804, 0.013], ["H", "4b", 0.1004, 0.3422, 0.2858], ["H", "4b", 0.1162, 0.1954, 0.62], ["H", "4b", 0.1345, 0.1651, 0.1344], ["H", "4b", 0.13, 0.2694, 0.8122], ["H", "4b", 0.3104, 0.2673, 0.4812], ["H", "4b", 0.3206, 0.2244, 0.6403], ["H", "4b", 0.3337, 0.1203, 0.294], ["H", "4b", 0.3502, 0.3798, 0.8525], ["H", "4b", 0.4839, 0.2796, 0.2844], ["H", "4b", 0.4819, 0.3448, 0.4746], ["P", "2a", 0.3167, 0, 0.8423], ["P", "2a", 0.7893, 0, 0.2591], ["O", "2a", 0.45, 0, 0.9165], ["O", "2a", 0.9208, 0, 0.3128], ["O", "4b", 0.2458, 0.325, 0.2924], ["O", "4b", 0.2647, 0.1755, 0.7636], ["N", "2a", 0.3714, 0, 0.2898], ["N", "2a", 0.8926, 0, 0.8938], ["N", "4b", 0.0239, 0.3422, 0.2889], ["N", "4b", 0.0277, 0.2154, 0.5667], ["N", "4b", 0.0421, 0.2779, 0.7724], ["N", "4b", 0.0534, 0.1584, 0.053], ["N", "4b", 0.3593, 0.2432, 0.5822], ["F", "2a", 0.2809, 0, 0.957], ["F", "2a", 0.7314, 0, 0.0994]], "relaxed_in": "r²SCAN+rVV10", "starting_structure": "a calculated one from the Materials Project"}, "values": {"r²SCAN_gap_without_the_coupling_eV": 5.5, "r²SCAN_gap_with_the_coupling_eV": 5.5, "valence_top_at": "zone-boundary point k = (1, 0, −0.5)", "conduction_bottom_at": "zone-boundary point k = (1, 0, 0)", "valence_spin_splitting_meV": 0, "valence_spin_splitting_coefficient_α_eV_Å": "under 0.05", "conduction_spin_splitting_meV": 0, "conduction_spin_splitting_coefficient_α_eV_Å": "under 0.05"}, "ground_state": {"method": "r²SCAN+rVV10", "program": "dft", "energy_above_hull_meV_per_atom": 12, "magnetic_order": "none"}, "notes_on_the_results": {"notes": ["Without the coupling, neither edge is a threefold level that lies clear of the other bands, so no split-off energy is given.", "Spins at the valence edge: the band's two branches lie within 1 meV of each other. Near the zone-boundary point k = (1, 0, −0.5) they have no splitting that is linear in k, or one with a coefficient under 0.05 eV Å.", "Spins at the conduction edge: the band's two branches lie within 1 meV of each other. Near the zone-boundary point k = (1, 0, 0) they have no splitting that is linear in k, or one with a coefficient under 0.05 eV Å."]}, "run_times": {"this_property": ["r²SCAN single point, 2 runs (50 atoms): 9 s (24 k-points) and 18 s (75 k-points) on 16 vCPUs (AMD EPYC).", "r²SCAN single point with band energies, 2 runs (50 atoms, 24 k-points): 20 s (bands at 32 k-points) and 24 s (bands at 67 k-points) on 16 vCPUs (AMD EPYC).", "r²SCAN+SOC single point with band energies (50 atoms, 24 k-points, with a search for the band edges over many further k-points): 98 s on 16 vCPUs (AMD EPYC).", "Together these used 45 vCPU-minutes."]}}